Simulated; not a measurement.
{"formula": "BaY4Ag5", "space_group": "P4/mmm", "property": "electric field gradients and quadrupole couplings", "method": {"name": "r²SCAN", "program": "dft", "known_error": "In our tests on 74 crystals, 83 quadrupole couplings of various elements lay typically 10% from the measured ones, and within 25% four times in five, though small ones can be far off."}, "notes": ["The gradients are for atoms at rest. Vzz is the tensor's principal value of largest size. A coupling is the size of eQVzz/h, for the isotope's tabulated quadrupole moment Q (Stone, IAEA, INDC(NDS)-0833, 2021). A site's number counts its element's sites in the structure's order."], "caution": "Some of these results are doubtful; see the notes after them.", "values": {"sites": {"Ba": {"Vzz_1e21_V_per_m2": -14.4, "asymmetry": 0.0, "Vzz_axis": "along c", "isotope": "137Ba", "quadrupole_coupling_size_MHz": 82.2, "highest_NQR_line_MHz": 41.1}, "Y1": {"Vzz_1e21_V_per_m2": 1.87, "asymmetry": 0.0}, "Y2": {"Vzz_1e21_V_per_m2": 0.84, "asymmetry": 0.0}, "Ag1": {"Vzz_1e21_V_per_m2": null}, "Ag2": {"Vzz_1e21_V_per_m2": -0.7, "asymmetry": 0.0}, "Ag3": {"Vzz_1e21_V_per_m2": -1.57, "asymmetry": 0.0}}}, "structure": {"cell": {"a": 3.687, "c": 18.708}, "sites": [["Ba", "1a", 0, 0, 0], ["Y", "2g", 0, 0, 0.2135], ["Y", "2g", 0, 0, 0.405], ["Ag", "1d", 0.5, 0.5, 0.5], ["Ag", "2h", 0.5, 0.5, 0.1286], ["Ag", "2h", 0.5, 0.5, 0.3087]], "relaxed_in": "r²SCAN", "starting_structure": "a calculated one from the Alexandria database"}, "ground_state": {"method": "r²SCAN", "program": "dft", "energy_above_hull_meV_per_atom": 28, "magnetic_order": "none"}, "notes_on_the_results": {"notes": ["In 10²¹ V/m², Vzz comes out as +0.38 (asymmetry 0.00) at Ag1. That isn't given as a value, since it changes much with the k-points.", "At Y1, Y2, Ag2 and Ag3, a coarser mesh of k-points may change the gradient by up to a quarter, or by 0.04 × 10²¹ V/m² where it is small."]}, "run_times": {"this_property": ["r²SCAN single point with electric field gradients, 2 runs (10 atoms): 13 s (864 k-points) and 18 s (1,452 k-points) on 16 vCPUs (AMD EPYC)."]}}